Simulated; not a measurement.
{"formula": "MgTe", "space_group": "P6_3mc", "property": "relaxed structure and ground state", "method": {"name": "r²SCAN+D4", "program": "dft", "in_general": "The crystal is relaxed with density functional theory in a plane-wave PAW code, using r²SCAN+D4, with spin. That is r²SCAN, a meta-GGA functional, with the D4 correction for dispersion forces. DFT starts from a learned potential's guess (PET-MAD or PET-OMat) where that lies near the starting structure, and from the starting structure too where the guess goes far. A few collinear magnetic orders are tried wherever a moment survives, and the relaxation keeps the starting symmetry unless such an order lowers it. All this is at 0 K, for perfectly ordered crystals, without zero-point energy, spin–orbit coupling or a Hubbard U. D4 adds an attraction between pairs of atoms, whose strength goes by their elements, their numbers of neighbours and their estimated charges, and a term for triples. For many elements the pairs' strength can change abruptly with the number of neighbours, which put steps of up to 40 meV per atom in the energies of their measured crystals as we scaled the cells. Such steps turned up with Be, Na, Mg, K, Ca, Cr, Mn, Fe, Co, Ni, Rb, Sr, Tc, Ru, Pd, In, Sn, Cs, Ba, Eu, Re, Os, Tl and Pb, though seldom with some of them. Smaller ones, of up to about 7 meV per atom, also turned up with some of the other elements, most often Mo and W.", "caveats": ["Spin–orbit coupling, which is left out, may narrow this gap. In our tests on 257 tellurides, pooled over methods from PBE and r²SCAN to hybrids and G₀W₀, it took 0.2 eV off the gap in the median, and up to 0.6."]}, "notes": ["The dispersion term of r²SCAN+D4 can change abruptly with an atom's number of neighbours. As we scaled measured crystals' cells, this put steps of up to 29 meV per atom in the energies of some with Mg. We didn't check this crystal or its elements' references for such a step. One could make its cell and energy wrong."], "structure": {"cell": {"a": 4.561, "c": 7.427}, "sites": [["Mg", "2b", "1/3", "2/3", 0], ["Te", "2b", "1/3", "2/3", 0.3763]], "relaxed_in": "r²SCAN+D4", "starting_structure": "a measured one from the Crystallography Open Database", "before_relaxation": {"space_group": "P6_3mc", "cell": {"a": 4.54, "c": 7.395}, "sites": [["Mg", "2b", "1/3", "2/3", 0], ["Te", "2b", "1/3", "2/3", 0.37]]}}, "values": {"volume_Å3_per_atom": 33.45, "density_g_per_cm3": 3.77, "formation_energy_eV_per_atom": -1.063, "band_gap_eV": 3.21, "least_direct_gap_eV": 3.21, "magnetic_order": "none"}, "measured": ["Measured at an unlisted temperature: a = 4.540 Å and c = 7.395 Å (Klemm and Wahl, Zeitschrift für anorganische und allgemeine Chemie 266, 289, 1951; COD 1538744). The relaxed volume is 1.4% larger. In the measured cell, the relaxed fractional coordinates put every atom within 0.03 Å of its measured place."], "notes_on_the_results": {"notes": ["Relaxed MgTe: space group P6_3mc, 4 atoms in the primitive cell, 33.45 Å³ per atom, 3.77 g/cm³", "Neighbours: Mg has 4 Te at 2.79 Å [MgTe₄ tetrahedron]. Te has 4 Mg at 2.79 Å.", "Formation energy: −1.063 eV per atom, from hcp Mg (space group P6_3/mmc) and trigonal Te (space group P3_121).", "Magnetism: no moments survive from a start with parallel spins.", "Band gap (r²SCAN+D4): 3.21 eV, direct, at Γ. Spin–orbit coupling, which is left out, may narrow this gap. In our tests on 257 tellurides, pooled over methods from PBE and r²SCAN to hybrids and G₀W₀, it took 0.2 eV off the gap in the median, and up to 0.6."]}, "run_times": {"this_calculation": ["r²SCAN+D4 single point, 2 runs (4 atoms): 3 s (320 k-points) and 5 s (75 k-points, spin-polarised) on 4 vCPUs (AMD EPYC).", "r²SCAN+D4 relaxation (4 atoms, 75 k-points, 4 steps): 5 s on 4 vCPUs (AMD EPYC).", "r²SCAN+D4 single point with band energies, 2 runs (4 atoms, 75 k-points): 2 s (bands at 3 k-points) and 5 s (bands at 60 k-points) on 4 vCPUs (AMD EPYC).", "Together these used 80 vCPU-seconds."]}}